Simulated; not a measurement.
{"formula": "CaF2", "space_group": "Fm-3m", "property": "spin–orbit splittings at the band edges", "method": {"name": "r²SCAN with spin–orbit coupling", "program": "dft", "known_error": "In our tests on 11 semiconductors with no atom heavier than tellurium, r²SCAN's split-off energies were typically 5% under the measured ones (in Carrier and Wei, arXiv:cond-mat/0403409), while its gaps are usually too narrow, and its spin splittings have had only one test against measurement (Sakano et al., arXiv:1205.3005)."}, "notes": ["The bands, and so the gap, were made self-consistent with spin–orbit coupling, with no atom moved.", "The crystal has an inversion, which with time reversal keeps every level twofold, so no band's spins are split.", "The remaining notes are on the crystal's structure and ground state.", "The gap of a halide in r²SCAN is typically 25 to 35% too narrow, by our tests."], "caution": "The crystal's structure or ground state is in some doubt; see the notes after the results.", "structure": {"cell": {"a": 5.439}, "sites": [["Ca", "4a", 0, 0, 0], ["F", "8c", 0.25, 0.25, 0.25]], "relaxed_in": "r²SCAN", "starting_structure": "a calculated one from the Open Quantum Materials Database"}, "values": {"r²SCAN_gap_without_the_coupling_eV": 8.03, "r²SCAN_gap_with_the_coupling_eV": 8.03, "valence_top_at": "X", "conduction_bottom_at": "Γ", "valence_spin_splitting_meV": 0, "valence_spin_splitting_coefficient_α_eV_Å": 0, "conduction_spin_splitting_meV": 0, "conduction_spin_splitting_coefficient_α_eV_Å": 0}, "measured": ["The measured band gap is 12.1 eV, at an unstated temperature, taken here to be of the form with space group Fm-3m (quoted by Osanloo et al., Nature Communications, 2021).", "Another published value of the band gap is 11.8 ± 0.1 eV, at 298 K, by two-photon excitation, on a single crystal, taken here to be of the form with space group Fm-3m (quoted by Rodnyi, Physics of the Solid State, 2024).", "A measured gap includes the effects of vibrations and of spin–orbit coupling, which usually narrow it, and an optical one is lower again by the exciton's binding. Where the gap is indirect, a value that isn't said to be direct or indirect may be the lowest direct gap.", "Measured: band gap 12.0 eV (fluorite).", "Measured: band gap 12.2 eV (fluorite, low temperature).", "Measured: band gap 12.0 eV."], "ground_state": {"method": "r²SCAN", "program": "dft", "energy_above_hull_meV_per_atom": 0, "magnetic_order": "none"}, "notes_on_the_results": {"notes": ["Without the coupling, neither edge is a threefold level that lies clear of the other bands, so no split-off energy is given.", "The remaining notes are on the crystal's structure and ground state.", "The crystal's relaxation began in space group Immm with 3 atoms in the primitive cell, and ended within 0.03 Å of the higher symmetry of space group Fm-3m.", "Only estimates put some other structures of this formula higher, so one may still be lower. They rest partly on a stored DFT result in the DFT code's r²SCAN+rVV10, shifted by a fit to the scale of the DFT code's r²SCAN, and partly on a structure that a learned potential relaxed, and DFT didn't."]}, "run_times": {"this_property": ["r²SCAN+SOC single point with band energies (3 atoms, 6×6×6 k-mesh, with a search for the band edges over many further k-points): 6 s on 4 vCPUs (AMD EPYC)."]}}